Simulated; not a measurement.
{"formula": "NiPdAg", "space_group": "P4/nmm", "property": "magnetic ground state among collinear orders", "method": {"name": "r²SCAN", "program": "dft", "known_error": "On metals of V to Ni other than oxides and halides in our tests, it told rightly whether a magnet has a net moment or is an antiferromagnet in 82 of 96, made strong magnets' net moments 14% too large on average, and gave moments to 13 of 22 that have no magnetic order. Its competing phases and elements may have used any of our builds. Put on one zero, their energies agreed within 0.13 meV per atom in nine of ten, but about one magnetic run in fifty ended in another state."}, "notes": ["The moments are spins alone, and a site's is that within a sphere whose radius is about 0.4 of its atom's shortest bond.", "Moments that are too large can reverse the polarisation's sign, as they do in iron.", "In our tests r²SCAN made most magnetic metals' net moments too large, a few by over half. A weak moment can be several times too large, and even a large one may not be real."], "caution": "Some of these results are doubtful; see the notes after them.", "structure": {"origin_choice": 2, "cell": {"a": 2.797, "c": 10.93}, "sites": [["Ni", "2c", 0.25, 0.25, 0.0618], ["Pd", "2c", 0.25, 0.25, 0.7858], ["Ag", "2c", 0.25, 0.25, 0.4022]], "relaxed_in": "r²SCAN", "starting_structure": "a calculated one from the Alexandria database"}, "values": {"magnetic_order": "ferromagnetic", "kind_of_order_is_decided_in_this_method": false, "net_moment_μB_per_formula_unit": 0.97, "magnetisation_T": 0.27, "site_moments_μB": {"Ni": 0.89, "Pd": 0.16}, "spin_polarisation_at_fermi_level_percent": -44, "list_of_orders": [{"order": "parallel spins", "energy_meV_per_magnetic_atom": 0}, {"order": "spins opposed in none of the Ni–Ni pairs at 2.39 Å, none at 2.80 Å and all at 9.78 Å", "energy_meV_per_magnetic_atom": 7.5}, {"order": "spins opposed in 1/4 of the Ni–Ni pairs at 2.39 Å, half at 2.80 Å and 1/4 at 9.78 Å", "energy_meV_per_magnetic_atom": 69}, {"order": "spins opposed in 1/4 of the Ni–Ni pairs at 2.39 Å, half at 2.80 Å and 3/4 at 9.78 Å", "energy_meV_per_magnetic_atom": 70}, {"order": "spins opposed in all of the Ni–Ni pairs at 2.39 Å, none at 2.80 Å and all at 9.78 Å (0.2 μB on Ni)", "energy_meV_per_magnetic_atom": 165}]}, "ground_state": {"method": "r²SCAN", "program": "dft", "energy_above_hull_meV_per_atom": 51}, "notes_on_the_results": {"notes": ["By their coarse meshes of k-points, the list's energies can be several meV off.", "The polarisation is averaged over about 0.1 eV, and is negative since it favours the minority spin.", "The magnetic order is undecided, since the lowest states are too close to rank with confidence. One of them has opposed spins and no net moment, and the values are for another.", "This is the lowest state found from ten collinear starts. The list's distances and energies, per Ni, are from rougher runs with fewer k-points, on the structure relaxed from parallel spins. With the full k-points, and relaxed only where that promised a gain, the best other state lies 0.9 meV per Ni higher. The list leaves out further states, from +104 up."]}}